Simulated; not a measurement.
{"formula": "YPt2Al2", "space_group": "I4/mmm", "property": "plasma frequency and Fermi velocity", "method": {"name": "r²SCAN", "program": "The DFT code and BoltzTraP2 26.3.1", "known_error": "In our tests on 28 metals, its plasma frequencies missed the measured ones by 13% in the median and were mostly too high, most of all in the magnets Fe and FeSn, at 1.7 and 2.6 times the measured."}, "notes": ["BoltzTraP2 interpolated the bands from 187 irreducible k-points. The sums over the Fermi surface are at 300 K, without spin–orbit coupling. The plasma frequency is Drude's, unscreened. All electrons are taken to have one mean free path λ, which isn't calculated. Correlations that make electrons heavier are left out."], "structure": {"cell": {"a": 4.014, "c": 11.451}, "sites": [["Y", "2a", 0, 0, 0], ["Pt", "4e", 0, 0, 0.3817], ["Al", "4d", 0, 0.5, 0.25]], "relaxed_in": "r²SCAN", "starting_structure": "a calculated one from the Open Quantum Materials Database"}, "values": {"plasma_frequency_eV": 6.18, "rms_fermi_velocity_1e5_m_per_s": 7.36, "resistivity_times_mean_free_path_1e-16_ohm_m2": 9.78, "lowest_plasma_frequency_eV": 5.02, "highest_plasma_frequency_eV": 6.68, "resistivity_times_mean_free_path_along_best_axis_1e-16_ohm_m2": 8.15, "resistivity_times_mean_free_path_along_worst_axis_1e-16_ohm_m2": 16.3}, "ground_state": {"method": "r²SCAN", "program": "dft", "energy_above_hull_meV_per_atom": 4, "magnetic_order": "none"}, "notes_on_the_results": {"notes": ["The plasma frequency is 6.68 eV in the ab plane and 5.02 along c, with a root mean square of 6.18. On their own k-mesh, these sums have 0.50 states per eV and atom at the Fermi level.", "The resistivity times λ is 8.15 × 10⁻¹⁶ Ω m² in the ab plane and 16.3 along c, with a harmonic mean of 9.78."]}, "run_times": {"this_property": ["r²SCAN single point with band energies, 3 runs (5 atoms, 512 k-points): from 10 s (bands at 87 k-points) to 14 s (bands at 320 k-points) on 4 vCPUs (AMD EPYC), summing to 36 s.", "BoltzTraP2, band interpolation and Boltzmann transport, 2 runs (5 atoms, 5 bands): 10 s (187 irreducible k-points) and 11 s (87 irreducible k-points) on 4 vCPUs (Intel Xeon).", "Together these used 3.8 vCPU-minutes."]}}